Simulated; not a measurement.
{"material": "amorphous Ta₅₆Si₂₉Hf₁₅ oxide", "family": "optical oxide films and glasses", "design": {"base": "Ta", "second": "Si", "second_percent": 29, "third": "Hf", "third_percent": 15, "fourth": null, "fourth_percent": 0}, "nominal_atomic_percent": {"Hf": 4.57, "O": 69.51, "Si": 8.84, "Ta": 17.07}, "method": "One cell of this glass, which learned potentials quenched from the melt and DFT then relaxed. One cell's values scatter about the glass's. Springs kept the hot anions from pairing. So fast a quench leaves more disorder than a real glass has, and the composition may really crystallise or unmix. VASP then calculated the cells in r²SCAN+rVV10 at one k-point, without spin. A cell counts as relaxed if no force is over 0.15 eV/Å. A learned potential proposes how the ions follow a strain or a field, and directions in which it slides are pinned. That can leave one cell's modulus a fifth too high. The moduli are Voigt's averages, an upper bound. Neighbours are counted within 1.32 times the cation's usual distance to its three nearest anions, and their means are over the cations. The mean bond length averages each kind of bond's median. The formation energy is from the elements' crystals and molecules, whose runs had their own cutoff and k-meshes, with no correction. The electrons' responses are plain r²SCAN's. The spectrum is of independent electrons on a finer mesh, with the empty bands raised by HSE06's shift. Tauc's line is fitted where α is 30,000 to 200,000 per cm, and no gap is given where it ends well below the cells' lowest transitions. The index is at 633 nm, from ε∞ in a finite field, with that spectrum's dispersion.", "check_against_measurements": {"summary": "Against measurements on dense films and bulk glasses of oxides and oxynitrides, this method's mean error, and its root-mean-square error in a change, were: density 1% low and 5% (45 cases); Young's modulus 18% low and 21% (29 cases); index 1% high and 3% (34 cases); dielectric constant κ 3% low and 37% (76 cases); Tauc gap 13% low and 23% (31 cases, and 1 with no value). Over amorphous materials of all sorts, they were 1% high and 2% for 50 bond lengths, and 1% high and 13% for 53 coordination numbers. No formation energy or thermal conductivity was compared.", "properties": {"density": {"bar": "met", "least_change_taken_as_resolved": "12%"}, "Young's modulus": {"bar": "missed, with an error in a change of 21% (23% among films), against a bar of 11% and 64% for predicting no change", "least_change_taken_as_resolved": "26%"}, "refractive index": {"bar": "missed, with an error in a change of 4.1% among films, against a bar of 3.5% and 19% for predicting no change", "least_change_taken_as_resolved": "7%"}, "dielectric constant κ": {"bar": "missed, with an error in a change of 37% (45% among films), against a bar of 15% and 90% for predicting no change", "least_change_taken_as_resolved": "57%"}, "Tauc gap": {"bar": "missed, with an error in a change of 23%, against a bar of 9% and 39% for predicting no change", "least_change_taken_as_resolved": "26%"}, "mean bond length": {"bar": "missed, with an error in a change of 2.7% among films, against a bar of 2% and 22% for predicting no change", "least_change_taken_as_resolved": "4%"}, "mean coordination number": {"bar": "missed, with an error in a change of 13% (15% among films), against a bar of 10% and 69% for predicting no change", "least_change_taken_as_resolved": "17%"}}}, "atoms_in_the_cell": {"Hf": 5, "O": 68, "Si": 9, "Ta": 16}, "density_g_per_cm3": 6.62, "youngs_modulus_gpa": 97.864, "mean_coordination": 5.367, "mean_bond_length_angstrom": 1.906, "formation_energy_ev_per_atom": -3.116, "bulk_modulus_gpa": 75.503, "shear_modulus_gpa": 38.11, "failures": [], "structure_from_the_learned_potential": {"cubic_cell_side_angstrom": 10.931, "positions_angstrom": {"Hf": [[4.234, 5.397, 0.143], [4.834, 0.215, 2.448], [0.432, 3.277, 5.118], [9.886, 5.288, 10.491], [3.319, 9.041, 10.409]], "O": [[3.859, 0.138, 9.346], [5.619, 2.289, 2.19], [3.88, 0.643, 6.577], [9.791, 9.306, 10.317], [1.514, 9.9, 10.575], [10.21, 3.406, 0.392], [5.398, 6.842, 1.449], [9.805, 7.587, 3.424], [0.935, 6.854, 6.732], [1.873, 7.642, 2.941], [7.604, 4.236, 9.406], [10.604, 2.212, 8.936], [1.889, 10.643, 7.549], [6.526, 5.097, 7.317], [6.207, 2.198, 10.2], [0.619, 9.971, 5.489], [3.342, 1.024, 1.378], [3.415, 5.492, 2.276], [0.405, 4.889, 9.206], [8.076, 6.369, 10.688], [1.548, 4.633, 4.145], [8.326, 2.418, 7.71], [6.404, 9.767, 3.133], [10.499, 0.763, 0.227], [5.958, 0.106, 0.755], [10.85, 8.694, 8.217], [1.357, 4.103, 6.915], [5.455, 1.129, 4.309], [2.701, 8.165, 8.678], [3.926, 3.462, 3.893], [3.062, 8.838, 5.975], [7.601, 7.945, 8.46], [6.056, 1.012, 8.014], [7.658, 10.434, 9.37], [7.256, 6.946, 3.393], [2.047, 3.248, 2.063], [10.319, 1.63, 6.167], [7.911, 2.361, 1.13], [9.126, 10.099, 3.899], [1.758, 1.706, 5.026], [5.275, 9.145, 9.908], [3.872, 5.029, 6.616], [1.634, 2.283, 10.677], [9.294, 5.986, 8.467], [5.807, 4.974, 4.805], [2.545, 2.196, 8.21], [3.129, 7.213, 0.373], [2.99, 5.155, 9.474], [7.822, 0.441, 5.797], [10.882, 6.561, 0.725], [9.991, 4.523, 6.035], [6.073, 2.661, 6.092], [5.574, 9.654, 5.858], [10.893, 9.503, 1.677], [4.478, 7.888, 4.015], [7.599, 3.378, 3.604], [3.972, 3.407, 0.326], [8.998, 9.008, 6.486], [8.843, 5.157, 1.845], [7.971, 8.221, 1.38], [3.318, 10.587, 3.869], [4.777, 3.442, 8.403], [5.267, 7.169, 6.356], [3.924, 9.296, 1.569], [10.329, 2.76, 3.423], [5.535, 6.179, 9.708], [9.622, 0.05, 7.807], [6.259, 4.514, 0.956]], "Si": [[5.35, 5.556, 6.228], [3.087, 0.713, 8.056], [0.049, 2.174, 10.517], [9.726, 1.671, 7.7], [6.344, 2.84, 0.81], [2.724, 4.255, 3.129], [2.793, 2.431, 0.872], [4.587, 8.401, 5.56], [0.02, 10.135, 0.16]], "Ta": [[6.021, 0.581, 6.099], [7.226, 6.36, 1.561], [8.974, 9.263, 8.591], [9.626, 10.507, 5.652], [7.185, 6.148, 8.909], [5.914, 10.892, 9.859], [3.701, 7.579, 2.327], [8.965, 3.342, 2.326], [10.843, 5.427, 7.417], [7.907, 8.745, 3.155], [5.766, 3.129, 4.194], [0.158, 7.724, 2.184], [3.011, 4.055, 8.022], [6.599, 3.03, 8.299], [1.534, 8.591, 7.359], [2.357, 0.019, 5.356]]}}, "structure_relaxed_by_dft": {"cubic_cell_side_angstrom": 10.876, "positions_angstrom": {"Hf": [[4.22, 5.402, 0.165], [4.838, 0.2, 2.461], [0.384, 3.252, 5.039], [9.775, 5.26, 10.389], [3.319, 8.99, 10.363]], "O": [[3.851, 0.155, 9.32], [5.538, 2.297, 2.243], [3.862, 0.619, 6.551], [9.749, 9.265, 10.263], [1.525, 9.863, 10.485], [10.157, 3.384, 0.367], [5.377, 6.88, 1.424], [9.766, 7.544, 3.453], [0.965, 6.8, 6.617], [1.876, 7.575, 2.96], [7.58, 4.263, 9.391], [10.599, 2.181, 8.888], [1.864, 10.551, 7.53], [6.465, 5.023, 7.303], [6.171, 2.195, 10.114], [0.642, 9.889, 5.463], [3.337, 0.963, 1.347], [3.459, 5.466, 2.288], [0.355, 4.855, 9.102], [8.014, 6.435, 10.597], [1.485, 4.627, 4.069], [8.292, 2.407, 7.715], [6.387, 9.716, 3.147], [10.504, 0.772, 0.264], [5.964, 0.133, 0.775], [10.791, 8.576, 8.167], [1.295, 4.063, 6.846], [5.418, 1.118, 4.316], [2.709, 8.065, 8.645], [3.869, 3.449, 3.955], [3.082, 8.795, 5.968], [7.502, 7.952, 8.347], [6.033, 1.008, 7.984], [7.658, 10.4, 9.323], [7.227, 6.886, 3.388], [2.121, 3.254, 2.004], [10.264, 1.63, 6.132], [7.734, 2.396, 1.113], [9.131, 10.102, 3.827], [1.735, 1.694, 4.974], [5.27, 9.098, 9.85], [3.79, 5.019, 6.625], [1.695, 2.323, 10.592], [9.206, 6.005, 8.366], [5.746, 4.972, 4.794], [2.472, 2.157, 8.13], [3.093, 7.176, 0.398], [2.916, 5.044, 9.543], [7.807, 0.449, 5.76], [10.8, 6.514, 0.699], [9.887, 4.51, 5.925], [6.05, 2.65, 6.091], [5.606, 9.585, 5.867], [0.016, 9.425, 1.674], [4.509, 7.831, 4.035], [7.548, 3.417, 3.574], [4.16, 3.297, 0.357], [8.955, 8.963, 6.403], [8.778, 5.129, 1.759], [7.972, 8.22, 1.415], [3.312, 10.498, 3.833], [4.702, 3.407, 8.362], [5.249, 7.117, 6.408], [3.925, 9.259, 1.559], [10.243, 2.682, 3.362], [5.456, 6.172, 9.64], [9.617, 0.03, 7.765], [6.181, 4.563, 0.958]], "Si": [[5.28, 5.508, 6.23], [3.057, 0.685, 8.025], [0.1, 2.171, 10.467], [9.689, 1.655, 7.675], [6.113, 2.878, 0.787], [2.724, 4.245, 3.127], [2.858, 2.39, 0.849], [4.605, 8.346, 5.578], [0.041, 10.076, 0.166]], "Ta": [[6.004, 0.576, 6.087], [7.196, 6.359, 1.544], [8.946, 9.205, 8.524], [9.605, 10.478, 5.596], [7.121, 6.171, 8.841], [5.917, 10.852, 9.819], [3.7, 7.556, 2.353], [8.883, 3.303, 2.248], [10.747, 5.417, 7.306], [7.902, 8.693, 3.201], [5.732, 3.121, 4.186], [0.165, 7.642, 2.186], [2.926, 4.016, 8.02], [6.556, 3.04, 8.272], [1.552, 8.511, 7.316], [2.35, 0.009, 5.32]]}}, "run_times": ["melt and quench on the learned potential PET-MAD-S 1.6 (with VASP's single points, to correct its pressure), 6 runs (98 to 102 atoms): 4,485 to 6,664 s each on 4 vCPUs (AMD EPYC, Intel Xeon).", "r²SCAN+rVV10 relaxation in VASP, 6 runs (98 to 102 atoms): 371 to 1,448 s each on 16 vCPUs (AMD EPYC, Intel Xeon).", "r²SCAN response to a field in VASP, 4 runs (98 to 102 atoms): 1,112 to 2,909 s each on 16 vCPUs (AMD EPYC, Intel Xeon).", "r²SCAN+rVV10 force constants in VASP, 4 runs (98 to 102 atoms): 463 to 722 s each on 16 vCPUs (AMD EPYC, Intel Xeon).", "r²SCAN+rVV10 elastic constants in VASP, 6 runs (98 to 102 atoms): 665 to 1,704 s each on 16 vCPUs (AMD EPYC, Intel Xeon).", "HSE06 levels in VASP, 4 runs (98 to 102 atoms): 172 to 331 s each on 16 vCPUs (AMD EPYC, Intel Xeon).", "r²SCAN optical spectrum in VASP, 4 runs (98 to 102 atoms): 542 to 812 s each on 16 vCPUs (AMD EPYC, Intel Xeon)."]}